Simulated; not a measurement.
{"formula": "Y2Mn2O7", "space_group": "Fd-3m", "property": "surface energy and band edges", "of": {"face": "(2 1 0)", "terminations": ["3 O, with O at 0.21 Å beneath it as cut", "O, with O at 0.21 Å and Y2Mn2 at 0.35 Å beneath it as cut"]}, "method": {"name": "r²SCAN+U (U = 1.7 eV on Mn) on a slab", "program": "dft"}, "notes": ["The cut breaks 16.4 Y–O (2.15 to 2.44 Å) and 9.1 Mn–O (1.92 Å) bonds per nm², for the two new faces together.", "The slab's two sides differ, so its energy and stress are their means, and any pair of numbers is in the order of the terminations.", "With a U, the d or f electrons at a face may have several states, and no other was sought.", "The slab is bare and stoichiometric. A learned potential (PET-OMat) chose its cut.", "The remaining notes are on the crystal's structure and ground state.", "In our tests on oxides, the gap in r²SCAN with a U missed measured ones by 0.5 eV on average, and was about as often too wide as too narrow.", "r²SCAN+U can choose the wrong magnetic order, or give one to a crystal that really has none."], "caution": "Some of these results are doubtful; see the notes after them.", "structure": {"origin_choice": 2, "cell": {"a": 9.915}, "sites": [["Y", "16c", 0, 0, 0], ["Mn", "16d", 0.5, 0.5, 0.5], ["O", "8a", 0.125, 0.125, 0.125], ["O", "48f", 0.4218, 0.125, 0.125]], "relaxed_in": "r²SCAN+U (U = 1.7 eV on Mn)", "starting_structure": "a measured one from the Crystallography Open Database", "slab": {"atoms": 176, "thickness_A": 17.7, "surface_cell": {"a": 9.91, "b": 12.14, "gamma": 114.1}}}, "values": {"mean_surface_energy_J_per_m2": null, "ionisation_energy_eV": null, "electron_affinity_eV": null}, "ground_state": {"method": "r²SCAN+U", "program": "dft", "energy_above_hull_meV_per_atom": 0, "magnetic_order": "ferromagnetic"}, "notes_on_the_results": {"notes": ["As cut, the slab has an electric field inside, from a polar cut or from charge that passes between its sides, and it wasn't relaxed. Another termination of this face needn't have one. Such a field tilts a slab's levels, and makes its energy depend on its thickness. So its figures are unreliable, and none is given as a value."], "on_the_method": {"known_error": "None applies, since it gives no value."}}, "run_times": {"this_property": ["The learned potential PET-OMat, first guess at the structure, which DFT may not use (22 atoms): 8 s on 4 vCPUs (AMD EPYC).", "The learned potential PET-OMat, screening and relaxations of candidate slabs, 9 runs: from 11 s (at most 96 atoms) to 6.5 min (at most 200 atoms, 4 faces) on 16 vCPUs (AMD EPYC), summing to 19 min.", "r²SCAN+U single point, 22 runs (spin-polarised): from 24 s (22 atoms, 66 k-points) to 14 min (110 atoms, 32 k-points, cell with vacuum) on 16 vCPUs (AMD EPYC), summing to 1.8 h.", "r²SCAN+U single point, 4 runs (22 atoms, spin-polarised): from 23 s (45 k-points) to 2.5 min (768 k-points) on 4 vCPUs, summing to 4.2 min.", "r²SCAN+U single point, 7 runs (spin-polarised, cell with vacuum): from 7.5 min (198 atoms, 8 k-points) to 46 min (176 atoms, 32 k-points) on 32 vCPUs, summing to 2.9 h.", "r²SCAN+U single point, 2 runs (spin-polarised): 4 s (22 atoms, 136 k-points) and 11 s (132 atoms, 8 k-points, cell with vacuum) on one H100 GPU.", "r²SCAN+U relaxation in a fixed cell, 4 runs (spin-polarised, cell with vacuum): from 6.4 min (110 atoms, 9 k-points, 7 steps) to 16 min (176 atoms, 6 k-points, 8 steps) on 16 vCPUs (AMD EPYC), summing to 38 min.", "r²SCAN+U relaxation in a fixed cell, 4 runs (spin-polarised, cell with vacuum): from 6.1 min (110 atoms, 18 k-points, 6 steps) to 17 min (176 atoms, 18 k-points, 6 steps) on 32 vCPUs (AMD EPYC), summing to 46 min.", "r²SCAN+U relaxation in a fixed cell (132 atoms, 3 k-points, spin-polarised, cell with vacuum, 14 steps): 16 s on one H100 GPU.", "r²SCAN+U single point with band energies, 2 runs (spin-polarised, cell with vacuum): 14 min (198 atoms, 8 k-points, bands at 14 k-points) and 18 min (176 atoms, 32 k-points, bands at 15 k-points) on 32 vCPUs (AMD EPYC).", "r²SCAN+U single point with band energies (22 atoms, 3×3×3 k-mesh, bands at 1 k-point, spin-polarised): 12 s on 4 vCPUs (AMD EPYC).", "HSE06 single point with band energies (22 atoms, 3×3×3 k-mesh, bands at 1 k-point, spin-polarised): 34 s on 16 vCPUs (AMD EPYC).", "HSE06 single point, out of memory (110 atoms, 9 k-points, spin-polarised, cell with vacuum): 65 s on 16 vCPUs (AMD EPYC).", "r²SCAN+U single point with band energies, 2 runs (bands at 14 k-points, spin-polarised, cell with vacuum): 17 min (198 atoms, 8 k-points) and 18 min (176 atoms, 9 k-points) on 16 vCPUs (AMD EPYC).", "r²SCAN+U single point, 3 runs (spin-polarised, cell with vacuum): from 1.9 min (132 atoms, 3 k-points) to 9.9 min (198 atoms, 8 k-points) on 16 vCPUs (AMD EPYC), summing to 14 min.", "HSE06 single point, 2 runs (spin-polarised, cell with vacuum): 15 min (110 atoms, 4 k-points) and 17 min (132 atoms, 3 k-points) on 16 vCPUs (AMD EPYC).", "HSE06 single point (132 atoms, 3 k-points, spin-polarised, cell with vacuum): 15 min on 32 vCPUs (Intel Xeon).", "Together these used 209 vCPU-hours and 32 s of an H100.", "These runs were for 8 cuts of its faces together."]}}